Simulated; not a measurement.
{"material": "amorphous SiO₂/largely crystalline HfO₂ with an oxide layer of 50% Dy and 50% Pr", "family": "dipole layers between amorphous silica and largely crystalline hafnia", "design": {"dopant": "Pr", "codopant": "Dy", "share": 50}, "added_cations_1e14_per_cm2": {"Dy": 3.63, "Pr": 3.63}, "method": "Learned potentials made this structure. NEP89 quenched the two films, and PET-MAD relaxed them, and then, with every mass set to 25 u, melted the middle of the stack at 5000 K, held it at 3200 K for 4.5 ps, cooled it to 1400 K in 9 ps and then to 100 K, and relaxed it. r²SCAN in our DFT code at 500 eV (PAW, Γ point, dipole correction) then relaxed it for up to 12 steps, towards 0.12 eV/Å. Atoms tagged 0 stayed where the potentials put them, and those tagged 2 moved as one body. The undoped stacks' and crystalline oxides' values were calculated beforehand in our DFT code, with the same PAW files. A threshold shift is the vacuum step of a blank, which is the same stack with a layer of HfO₂, less this stack's. The learned potential is poor for open 4f shells, so it melted Y in place of Dy, and only the DFT relaxation tells the two apart. There Dy is trivalent, with its 4f electrons held in the core, so their levels are left out of the gap. The learned potential is poor for open 4f shells, so it melted La in place of Pr, and only the DFT relaxation tells the two apart. There Pr is trivalent, with its 4f electrons held in the core, so their levels are left out of the gap.", "check_against_measurements": "This method missed its check: for six elements, differences between mean shifts were 0.32 V off, where 0.25 was allowed and predicting no change gives 0.44. That supports a large change's direction, and not its size. The other quantities are unchecked. Measured with Dy alone, in other stacks: about −0.25 V from a 1 nm cap, of which an unknown share reached the interface (Van Elshocht et al., Journal of Vacuum Science and Technology B 27, 209, 2009). No measured shift was compared for Pr.", "limits": "There is no silicon channel, gate metal or fixed charge, and the layer was put at the interface by hand. The potentials have no explicit long-range electrostatics. PET-MAD's energies favour large dipoles more than r²SCAN's do, so it probably exaggerates differences between layers. The slab's free faces can set its gap. The melt's height is fixed by an assumed volume for each oxide, which the added thickness mostly repeats.", "note": "This is one small glass. Its step scatters from glass to glass by 0.6 to 1.2 V, depending on the layer, so only the mean of many is a prediction. A state's shares are as our DFT code divides it among the atoms, and another division would give other shares.", "caution": "Some of these results are doubtful; see the notes after them.", "zero_of_the_shifts": "The blank only adds HfO₂ to HfO₂, which should shift nothing, yet its vacuum step lies 0.26 ± 0.05 V from that of the stack with no layer, for an unknown cause. So the zero of these shifts is unsure by about that much, and those from the blank were mostly more negative than the measured ones.", "threshold_shift_of_all_cells_V": {"mean": -0.549, "standard_error": 0.068, "cells": 128, "mean_from_the_stack_with_no_layer": -0.284}, "r2SCAN": {"vacuum_step_hafnia_less_silica_eV": -1.085, "slab_gap_eV": 4.283, "highest_filled_state_shares": {"O": 0.95, "Si": 0.0, "Hf": 0.03, "Pr": 0.01, "Dy": 0.0}, "lowest_empty_state_shares": {"O": 0.59, "Si": 0.09, "Hf": 0.1, "Pr": 0.16, "Dy": 0.06}, "threshold_shift_V": 0.11, "largest_force_left_eV_per_angstrom": 0.103, "dopants": {"Dy": {"effective_coordination_number": 5.17, "oxygen_bond_angstrom": 2.256, "share_of_its_oxygens_on_Si": 0.42, "share_of_its_oxygens_on_Hf": 0.63}, "Pr": {"effective_coordination_number": 5.33, "oxygen_bond_angstrom": 2.412, "share_of_its_oxygens_on_Si": 0.52, "share_of_its_oxygens_on_Hf": 0.52}}, "Si_O_Si_bridges": 41, "oxygens_on_one_Si": 14, "O_O_bonds": 0}, "structure_from_the_learned_potentials": {"cell_angstrom": [10.5, 10.5, 30.0], "elements": "O O O O O O Si O Si Si Si O O O O O Si Si Si O O O O O O Si Si Si O O O Si O O O O Si O O O O Si O O O O Si Si O O Si Si O O Si O O O O O Si Si Si Si O O O Si O O O Si O O Hf O O Hf O Hf O O O Hf O Hf O O O O Hf O Hf Hf Hf Hf O O O O O O Hf O O O Hf O Hf O O O O Hf O O Hf Hf O O O Hf O O Hf O Hf O O O Hf Hf O O O Hf Hf O O O O Hf O O Pr O O Pr Dy O Pr O Dy O O O Dy O Dy Pr O O O O", "tags": "10111001101101000101001001100010000101111001000010001111001111100101010121112212222122111221211121121122211112112222121221122112211122122111222111111111111111111111", "positions_angstrom": [[7.565, 2.322, 10.301], [5.072, 6.774, 6.761], [4.256, 7.247, 10.05], [4.956, 6.724, 12.676], [8.907, 9.012, 11.7], [7.881, 7.636, 6.424], [1.552, 8.604, 6.767], [6.187, 8.756, 11.058], [6.47, 6.229, 12.466], [4.148, 9.952, 6.599], [7.495, 9.674, 11.209], [7.285, 7.065, 13.582], [2.979, 3.093, 6.669], [1.537, 2.919, 14.426], [3.766, 5.393, 8.491], [9.77, 1.144, 8.856], [4.413, 2.364, 6.9], [2.164, 9.897, 13.646], [8.202, 1.289, 9.26], [3.845, 3.084, 12.899], [1.189, 4.68, 8.25], [5.832, 3.13, 6.592], [4.314, 4.229, 16.917], [2.469, 7.542, 7.631], [9.342, 5.638, 5.703], [3.04, 6.142, 9.82], [10.264, 9.941, 11.804], [9.357, 4.074, 6.15], [6.7, 7.83, 8.616], [0.802, 9.751, 7.63], [1.484, 6.701, 9.713], [0.252, 5.694, 9.111], [4.373, 0.968, 6.052], [9.897, 6.681, 8.111], [2.63, 5.498, 6.168], [6.693, 6.295, 10.819], [3.447, 0.871, 9.053], [0.827, 5.188, 12.914], [0.514, 10.045, 10.37], [8.359, 0.216, 14.764], [10.424, 4.817, 10.442], [7.42, 2.819, 6.872], [1.883, 1.278, 8.87], [9.629, 0.841, 12.453], [0.444, 3.66, 6.062], [4.423, 2.023, 8.488], [1.805, 4.212, 6.794], [0.62, 0.262, 8.869], [8.872, 4.774, 14.424], [3.784, 10.035, 8.192], [9.432, 7.019, 6.571], [6.34, 7.835, 7.038], [3.284, 8.758, 13.572], [7.049, 0.294, 12.375], [5.898, 7.496, 10.049], [2.712, 5.092, 11.063], [8.34, 2.939, 5.464], [7.462, 1.465, 7.805], [1.429, 2.916, 11.777], [3.984, 0.819, 10.565], [2.374, 2.451, 13.084], [1.154, 4.482, 11.505], [8.255, 0.945, 13.35], [3.541, 6.37, 7.216], [8.438, 3.956, 7.548], [7.769, 10.302, 9.77], [2.795, 9.296, 5.894], [7.502, 4.047, 14.028], [5.598, 9.187, 6.474], [6.701, 4.603, 12.732], [0.24, 7.899, 6.027], [5.388, 5.111, 16.158], [7.771, 3.026, 22.518], [3.623, 2.872, 19.005], [2.575, 6.664, 20.341], [1.21, 1.029, 20.409], [7.77, 10.028, 22.519], [3.932, 1.273, 23.015], [1.399, 8.41, 20.063], [1.267, 6.522, 24.11], [7.814, 1.275, 24.475], [10.299, 6.524, 22.716], [10.298, 3.024, 22.718], [7.493, 3.037, 20.389], [2.561, 4.772, 24.486], [1.267, 3.022, 24.111], [4.624, 1.252, 17.013], [6.523, 4.112, 15.363], [8.927, 4.752, 20.806], [7.814, 4.774, 24.473], [6.521, 3.021, 24.105], [3.732, 8.296, 20.961], [9.184, 4.773, 23.003], [2.312, 2.818, 20.454], [4.767, 4.586, 18.872], [7.643, 10.062, 20.308], [0.121, 1.272, 24.531], [3.371, 4.723, 20.784], [9.183, 10.038, 19.008], [5.375, 1.271, 24.536], [4.087, 9.024, 16.233], [6.168, 2.915, 18.705], [1.267, 10.021, 24.111], [0.12, 4.774, 24.532], [2.521, 6.526, 22.529], [6.323, 4.927, 20.282], [9.965, 4.703, 18.812], [8.634, 6.412, 18.679], [4.988, 1.262, 19.158], [10.297, 10.022, 22.72], [3.721, 1.24, 20.906], [1.168, 0.135, 17.799], [5.045, 10.022, 22.723], [6.521, 6.521, 24.104], [2.562, 1.276, 24.488], [5.374, 8.271, 24.536], [0.396, 4.497, 14.961], [9.184, 1.273, 23.003], [3.9, 6.447, 18.869], [2.519, 3.027, 22.528], [7.772, 6.526, 22.518], [7.602, 6.545, 20.449], [6.256, 5.746, 17.41], [2.562, 8.275, 24.485], [3.934, 8.272, 23.014], [8.966, 8.178, 20.889], [10.186, 1.331, 18.961], [5.374, 4.772, 24.536], [7.813, 8.274, 24.473], [9.965, 4.791, 16.818], [2.515, 9.958, 20.444], [3.07, 0.051, 16.852], [0.12, 8.271, 24.533], [5.045, 3.022, 22.723], [1.584, 5.898, 15.321], [6.521, 10.021, 24.105], [9.185, 8.272, 23.003], [0.783, 3.202, 19.204], [8.955, 1.365, 20.801], [6.584, 8.24, 20.052], [5.046, 6.521, 22.722], [3.932, 4.772, 23.015], [2.519, 10.028, 22.529], [9.418, 1.366, 17.012], [7.224, 1.76, 16.813], [8.72, 2.98, 18.792], [3.713, 10.083, 18.804], [5.44, 2.356, 11.308], [10.157, 8.072, 18.908], [1.761, 10.258, 15.194], [5.386, 8.215, 17.996], [6.408, 1.268, 20.687], [5.502, 8.216, 14.482], [9.796, 8.125, 16.708], [4.778, 6.254, 15.219], [0.773, 9.332, 12.927], [10.19, 10.119, 16.025], [6.826, 8.177, 16.189], [8.316, 6.623, 16.274], [2.875, 6.36, 13.569], [7.695, 2.456, 13.674], [0.872, 6.013, 19.406], [2.521, 0.83, 13.005], [6.566, 0.034, 18.499]]}, "structure_after_r2SCAN": {"cell_angstrom": [10.5, 10.5, 30.0], "elements": "O O O O O O Si O Si Si Si O O O O O Si Si Si O O O O O O Si Si Si O O O Si O O O O Si O O O O Si O O O O Si Si O O Si Si O O Si O O O O O Si Si Si Si O O O Si O O O Si O O Hf O O Hf O Hf O O O Hf O Hf O O O O Hf O Hf Hf Hf Hf O O O O O O Hf O O O Hf O Hf O O O O Hf O O Hf Hf O O O Hf O O Hf O Hf O O O Hf Hf O O O Hf Hf O O O O Hf O O Pr O O Pr Dy O Pr O Dy O O O Dy O Dy Pr O O O O", "tags": "10111001101101000101001001100010000101111001000010001111001111100101010121112212222122111221211121121122211112112222121221122112211122122111222111111111111111111111", "positions_angstrom": [[7.63, 2.308, 10.325], [5.072, 6.774, 6.761], [4.256, 7.211, 10.056], [5.036, 6.268, 12.563], [8.944, 8.834, 11.515], [7.881, 7.636, 6.424], [1.552, 8.604, 6.767], [6.247, 8.579, 11.069], [6.557, 5.869, 12.266], [4.148, 9.952, 6.599], [7.532, 9.533, 11.106], [7.398, 6.721, 13.332], [2.979, 3.093, 6.669], [1.498, 2.525, 14.236], [3.766, 5.393, 8.491], [9.77, 1.144, 8.856], [4.413, 2.364, 6.9], [2.243, 9.589, 13.393], [8.202, 1.289, 9.26], [3.829, 2.831, 12.832], [1.189, 4.68, 8.25], [5.832, 3.13, 6.592], [4.463, 3.681, 16.686], [2.469, 7.542, 7.631], [9.342, 5.638, 5.703], [3.038, 6.116, 9.824], [10.317, 9.716, 11.702], [9.357, 4.074, 6.15], [6.7, 7.83, 8.616], [0.802, 9.751, 7.63], [1.488, 6.689, 9.715], [0.252, 5.694, 9.111], [4.373, 0.968, 6.052], [9.897, 6.681, 8.111], [2.63, 5.498, 6.168], [6.693, 6.081, 10.626], [3.447, 0.871, 9.053], [0.915, 4.966, 12.88], [0.565, 9.944, 10.296], [8.391, -0.206, 14.638], [10.434, 4.78, 10.422], [7.42, 2.819, 6.872], [1.883, 1.278, 8.87], [9.729, 0.592, 12.416], [0.444, 3.66, 6.062], [4.423, 2.023, 8.488], [1.805, 4.212, 6.794], [0.62, 0.262, 8.869], [9.002, 4.562, 14.26], [3.784, 10.035, 8.192], [9.432, 7.019, 6.571], [6.34, 7.835, 7.038], [3.369, 8.46, 13.267], [7.123, 0.133, 12.3], [5.902, 7.376, 10.017], [2.711, 5.016, 11.016], [8.34, 2.939, 5.464], [7.462, 1.465, 7.805], [1.465, 2.757, 11.594], [4.006, 0.737, 10.539], [2.36, 2.169, 12.89], [1.184, 4.34, 11.426], [8.359, 0.655, 13.301], [3.541, 6.37, 7.216], [8.438, 3.956, 7.548], [7.726, 10.282, 9.716], [2.795, 9.296, 5.894], [7.67, 3.779, 13.876], [5.598, 9.187, 6.474], [6.861, 4.244, 12.534], [0.24, 7.899, 6.027], [5.475, 4.685, 15.995], [7.91, 2.364, 22.262], [3.733, 2.216, 18.728], [2.686, 6.022, 20.104], [1.371, 0.369, 20.16], [7.909, 9.365, 22.262], [4.071, 0.61, 22.759], [1.545, 7.763, 19.814], [1.406, 5.859, 23.854], [7.953, 0.612, 24.219], [10.438, 5.861, 22.46], [10.437, 2.361, 22.462], [7.614, 2.406, 20.155], [2.7, 4.11, 24.23], [1.406, 2.359, 23.855], [4.808, 0.638, 16.756], [6.683, 3.84, 15.183], [9.049, 4.101, 20.555], [7.953, 4.112, 24.217], [6.66, 2.359, 23.849], [3.875, 7.646, 20.704], [9.323, 4.11, 22.747], [2.454, 2.157, 20.2], [4.868, 3.971, 18.664], [7.786, 9.417, 20.049], [0.26, 0.61, 24.275], [3.516, 4.064, 20.519], [9.327, 9.385, 18.779], [5.514, 0.609, 24.28], [4.159, 8.467, 15.958], [6.278, 2.319, 18.489], [1.406, 9.359, 23.855], [0.259, 4.111, 24.276], [2.66, 5.863, 22.273], [6.447, 4.295, 20.062], [10.084, 4.06, 18.62], [8.772, 5.788, 18.443], [5.138, 0.638, 18.907], [10.436, 9.359, 22.464], [3.873, 0.59, 20.65], [1.302, -0.556, 17.577], [5.184, 9.36, 22.467], [6.66, 5.859, 23.848], [2.701, 0.613, 24.231], [5.513, 7.609, 24.28], [0.522, 4.148, 14.848], [9.323, 0.61, 22.747], [3.986, 5.832, 18.626], [2.658, 2.364, 22.272], [7.911, 5.864, 22.262], [7.718, 5.925, 20.193], [6.319, 5.278, 17.289], [2.701, 7.612, 24.229], [4.072, 7.609, 22.757], [9.098, 7.518, 20.632], [10.335, 0.675, 18.744], [5.513, 4.11, 24.28], [7.952, 7.611, 24.216], [10.03, 4.183, 16.639], [2.671, 9.3, 20.191], [3.205, -0.503, 16.614], [0.259, 7.608, 24.277], [5.184, 2.36, 22.467], [1.78, 5.439, 15.335], [6.66, 9.358, 23.849], [9.324, 7.61, 22.746], [0.896, 2.556, 19.0], [9.097, 0.716, 20.559], [6.707, 7.614, 19.774], [5.185, 5.859, 22.465], [4.071, 4.109, 22.758], [2.658, 9.366, 22.273], [9.623, 0.744, 16.813], [7.406, 1.204, 16.646], [8.82, 2.321, 18.546], [3.874, 9.46, 18.549], [5.544, 2.094, 11.404], [10.31, 7.433, 18.642], [1.897, 9.88, 14.965], [5.434, 7.61, 17.765], [6.545, 0.627, 20.445], [5.661, 7.8, 14.296], [9.913, 7.534, 16.455], [4.849, 5.86, 15.109], [0.802, 9.001, 12.778], [10.329, 9.534, 15.782], [6.931, 7.655, 16.001], [8.382, 6.063, 16.128], [2.95, 6.092, 13.525], [7.901, 2.168, 13.696], [0.986, 5.366, 19.188], [2.462, 0.544, 12.739], [6.741, -0.558, 18.24]]}, "notes_on_the_results": {"known_limit": "Where our DFT code holds a lanthanide's 4f shell in the core, it uses pslibrary's PAW files with an added f projector. That projector was set by agreement with VASP, so a repeat in VASP isn't wholly independent. "}, "run_times": ["melt and quench of 2 cells with the learned potential PET-MAD, 64 runs (164 atoms): 3,172 to 6,674 s each on 4 vCPUs (AMD EPYC, Intel Xeon).", "r²SCAN relaxation in our DFT code, 128 runs (164 atoms): 151 to 1,107 s each on 16 vCPUs (AMD EPYC, Intel Xeon).", "HSE06 single point in our DFT code, 4 runs (164 atoms): 592 to 872 s each on 16 vCPUs (AMD EPYC, Intel Xeon)."]}